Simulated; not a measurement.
{"formula": "GeVO(PO4)", "space_group": "P-1", "property": "relaxed structure and formation energy", "method": {"name": "r²SCAN+U (U = 1 eV on V)", "program": "dft", "known_error": "On oxides and halides with a U in our tests, it missed measured formation enthalpies by 0.03 eV per atom and volumes by 1% on average. Its competing phases and elements may have used any of our builds. Put on one zero, their energies agreed within 0.13 meV per atom in nine of ten, but about one magnetic run in fifty ended in another state."}, "notes": ["The hull is built from a list of measured and predicted phases of these elements, in the same method. Most of those were relaxed by a learned potential and then loosely by DFT, which in a few left the potential's cell as it was.", "The energies of the metals with a U, and of O₂, F₂ and Cl₂, each have a shift that is fitted to measured formation enthalpies.", "A label such as O1 counts that element's sites, in the structure's order.", "Our list of phases has no other structure of this formula, so none was compared.", "Its gap is called direct or indirect in the zone of the magnetic cell, which is twice as large as the crystal's primitive cell and folds its bands.", "In our tests on oxides, the gap in r²SCAN with a U missed measured ones by 0.5 eV on average, and was about as often too wide as too narrow.", "r²SCAN+U can choose the wrong magnetic order, or give one to a crystal that really has none."], "caution": "Some of these results are doubtful; see the notes after them.", "structure": {"cell": {"a": 5.238, "b": 6.529, "c": 6.826, "alpha": 112.48, "beta": 107.46, "gamma": 95.79}, "sites": [["Ge", "2i", 0.1555, 0.274, 0.0178], ["V", "2i", 0.3366, 0.8597, 0.7437], ["P", "2i", 0.3289, 0.3081, 0.6063], ["O", "2i", 0.0681, 0.2722, 0.4109], ["O", "2i", 0.274, 0.1689, 0.7372], ["O", "2i", 0.2782, 0.0208, 0.0372], ["O", "2i", 0.4369, 0.7585, 0.4727], ["O", "2i", 0.4216, 0.5654, 0.7828]], "relaxed_in": "r²SCAN+U (U = 1 eV on V)", "before_relaxation": {"source": "a calculated one from the Open Quantum Materials Database", "space_group": "P-1", "cell": {"a": 5.118, "b": 6.395, "c": 6.664, "alpha": 111.55, "beta": 107.53, "gamma": 94.98}, "sites": [["Ge", "2i", 0.1025, 0.2686, 0.0324], ["V", "2i", 0.3327, 0.8629, 0.7376], ["P", "2i", 0.3334, 0.3139, 0.6112], ["O", "2i", 0.0866, 0.2814, 0.3927], ["O", "2i", 0.2393, 0.1664, 0.7272], ["O", "2i", 0.2658, 0.0046, 0.0427], ["O", "2i", 0.4098, 0.7574, 0.4469], ["O", "2i", 0.4194, 0.5713, 0.786]]}}, "values": {"formation_energy_eV_per_atom": -2.245, "energy_above_hull_meV_per_atom": 45, "band_gap_eV": 1.53, "gap_is_direct": false, "least_direct_gap_eV": 1.55, "density_g_per_cm3": 3.9, "volume_Å3_per_atom": 12.47, "magnetic_order": "antiferromagnetic", "kind_of_order_is_decided_in_this_method": true, "net_moment_μB_per_formula_unit": 0.0, "dimensions_of_bonding": 3, "is_polar": false, "nearest_neighbours_Å": {"P–O": 1.52, "Ge–O": 1.87, "V–O": 1.96}, "neighbours": {"Ge": "4 O (3 at 1.87 to 2.12 and 1 at 2.66 Å) [GeO₃ trigonal pyramid; 1 more O at 2.86 Å]", "V": "6 O at 1.96 to 2.11 Å [VO₆ octahedron, angles 78 to 98°]", "P": "4 O (2 at 1.52 and 2 at 1.56 Å)", "O1 and O4": "1 P at 1.52 Å and 1 V at 1.96 to 1.99 Å (P–O–V 142 to 147°)", "O2 and O5": "1 P at 1.56 Å, 1 Ge at 2.08 to 2.12 Å and 1 V at 2.09 to 2.11 Å", "O3": "2 Ge at 1.87 and 2.66 Å and 2 V at 1.97 and 2.01 Å"}, "shortest_distances_of_other_pairs_Å": {"V–V": 3.07, "Ge–V": 3.07, "Ge–Ge": 3.56}, "lowest_mixture_of_other_formulas": [{"formula": "VPO4", "space_group": "Cmcm", "share_of_atoms": 0.75, "formation_energy_eV_per_atom": -2.574, "structure_is_from": "the Materials Project"}, {"formula": "GeO2", "space_group": "P4_2/mnm", "share_of_atoms": 0.188, "formation_energy_eV_per_atom": -1.917, "structure_is_from": "the Materials Project"}, {"formula": "Ge", "share_of_atoms": 0.062}], "energy_above_that_mixture_meV_per_atom": 45}, "notes_on_the_results": {"notes": ["DFT reaches this structure both by itself and after a learned potential has taken the relaxation's first steps. No distortion of lower symmetry was looked for, except any that an order of spins or orbitals brings, so the crystal may be unstable against one.", "Through its 4 O, Ge shares edges with 1 Ge and 2 V, and corners with 2 V and 2 P. Through its 6 O, V shares edges with 2 Ge and 1 V, and corners with 2 Ge and 4 P. Through its 4 O, P shares corners with 2 Ge and 4 V.", "The formation energy is relative to diamond Ge, V's fitted energy, black P (measured enthalpies usually start from red P or else from white P, which lies higher) and O₂'s fitted energy.", "The relaxed crystal is itself among the listed phases, one from OQMD.", "Occupations of the d shells' natural orbitals, out of 1 for each spin, with U = 1 eV on V: V, majority 0.99 × 2, 0.27, 0.18, 0.14 and minority 0.22, 0.17, 0.10, 0.06 × 2.", "The electrons with a U may settle in several states, and this is the lowest that a search found in this cell."]}, "run_times": {"relaxation_and_ground_state": ["The learned potential PET-OMat, first guess at the structure, which DFT may not use (16 atoms): 14 s on 4 vCPUs (Intel Xeon).", "r²SCAN+U single point, 22 runs: from 7 s (16 atoms, 36 k-points, light settings) to 83 s (32 atoms, 105 k-points, spin-polarised) on 4 vCPUs, summing to 8.0 min.", "r²SCAN+U single point, 9 runs (32 atoms, spin-polarised, light settings): from 6 s to 30 s (both of those: 18 k-points) on 16 vCPUs, summing to 1.8 min.", "r²SCAN+U single point, 2 runs (spin-polarised): 3 s (64 atoms, 9 k-points, light settings) and 4 s (16 atoms, 210 k-points) on one H100 GPU.", "r²SCAN+U search for the lowest filling of the orbitals, 3 runs (spin-polarised, light settings): from 16 s (32 atoms, 8 k-points) to 49 s (16 atoms, 18 k-points) on 4 vCPUs (AMD EPYC), summing to 93 s.", "r²SCAN+U relaxation, 2 runs (16 atoms, spin-polarised): 42 s (36 k-points, 8 steps) and 73 s (48 k-points, 9 steps) on 4 vCPUs (Intel Xeon).", "r²SCAN+U single point with band energies, 2 runs (32 atoms, 105 k-points, spin-polarised): 39 s (bands at 46 k-points) and 77 s (bands at 108 k-points) on 16 vCPUs.", "Together these used 1.8 vCPU-hours and 7 s of an H100."]}}